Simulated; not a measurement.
{"formula": "SmRuSi", "space_group": "P4/nmm", "property": "Raman spectrum", "method": {"name": "harmonic modes at Γ, from force constants by perturbation theory in r²SCAN", "program": "Our DFT code, with our own scripts for the modes and their symmetries", "known_error": "In our tests on 8 metals, half of 23 measured Raman lines were met within 2.1%, but three were 13 to 15% off."}, "notes": ["Only a few kinds of bond are examined in naming a mode's motion, so it may also stretch others.", "The lines' areas aren't calculated.", "The k-points can move a metal's low modes far: in our tests a denser mesh raised one by half in one metal, and made a large imaginary one real in another.", "Our tests of these vibrations against measurement had no crystal with a partly filled 4f shell in the core.", "The remaining notes are on the crystal's structure and ground state.", "Sm is calculated as trivalent, with its 4f electrons held in the core, so their moment and levels are left out. Its PAW file is pslibrary's, regenerated with an added f projector that was set by agreement with VASP."], "caution": "Some of these results are doubtful; see the notes after them.", "structure": {"origin_choice": 2, "cell": {"a": 4.217, "c": 6.736}, "sites": [["Sm", "2c", 0.25, 0.25, 0.3189], ["Ru", "2a", 0.75, 0.25, 0], ["Si", "2c", 0.25, 0.25, 0.8216]], "relaxed_in": "r²SCAN", "starting_structure": "a measured one from the Crystallography Open Database"}, "values": {"lines_allowed_by_symmetry": 6, "strongest_line_cm-1": null, "strongest_line_percent_of_area": null, "strongest_line_efficiency_1e-9_per_cm_per_sr": null, "total_efficiency_1e-9_per_cm_per_sr": null, "lines": [{"frequency_cm-1": 102, "symmetry": "Eg", "kinetic_energy_and_motion": "Sm 99%"}, {"frequency_cm-1": 126, "symmetry": "A1g", "kinetic_energy_and_motion": "Sm 99%"}, {"frequency_cm-1": 176, "symmetry": "B1g", "kinetic_energy_and_motion": "Ru 100%"}, {"frequency_cm-1": 208, "symmetry": "Eg", "kinetic_energy_and_motion": "Ru 76%, Si 24%"}, {"frequency_cm-1": 340, "symmetry": "A1g", "kinetic_energy_and_motion": "Si 99%; stretches Ru–Si"}, {"frequency_cm-1": 348, "symmetry": "Eg", "kinetic_energy_and_motion": "Si 75%, Ru 24%; stretches Ru–Si"}], "optical_modes_by_where_symmetry_allows_them": {"Raman": "2A1g + B1g + 3Eg", "infrared": "2A2u + 2Eu"}}, "ground_state": {"method": "r²SCAN", "program": "our DFT code", "energy_above_hull_meV_per_atom": 0, "magnetic_order_without_4f_moments": "none"}, "notes_on_the_results": {"notes": ["In r²SCAN the crystal has no gap, so any laser would be in resonance.", "A separate calculation of its harmonic spectrum, by frozen waves, found no imaginary mode at its own wavevectors.", "The remaining notes are on the crystal's structure and ground state.", "Learned potentials relaxed some other structures of this formula and put them higher, and DFT didn't calculate them, so one may still be lower."]}, "run_times": {"this_property": ["Our DFT code, r²SCAN DFPT Γ-point phonons with their ground state (6 atoms, 720 k-points): 1.8 min on 16 vCPUs (Intel Xeon)."]}}